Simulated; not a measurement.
{"formula": "RbAgPuSe2S", "space_group": "P2_1/m", "property": "relaxed structure and formation energy", "method": {"name": "r²SCAN+rVV10", "program": "dft", "known_error": "On compounds of Pa to Cm in our tests, with or without rVV10, it missed over 50 measured formation enthalpies by 0.07 to 0.08 eV per atom and 147 volumes by 2.2% on average."}, "notes": ["The values with spin–orbit coupling rest on a further run, with no atom moved and the spins started along c. All the others leave it out. With Pa to Cm we haven't tested the coupling's effect on the formation energy against measurement, and it can differ much between functionals and between programs.", "The hull is built from a list of measured and predicted phases of these elements, in the same method. Most of those were relaxed by a learned potential and then loosely by DFT, which in a few left the potential's cell as it was.", "In our tests the cohesive energies of 22 transition metals missed by 0.4 eV per atom on average, and a compound carries its elements' errors in proportion.", "In our tests the cohesive energies of Th to Cm missed by up to 1 eV per atom.", "The density takes Pu's mass number as 244.", "A label such as Se1 counts that element's sites, in the structure's order.", "Our list of phases has no other structure of this formula, so none was compared.", "A partly filled 5f shell has several states in r²SCAN, and a calculation can end in one that is up to 0.1 eV per atom above the lowest, with another gap and another ranking of the magnetic orders.", "The moments on plutonium are the spins alone, without the orbital moment, which opposes the spin and is usually as large or larger. The real moments on plutonium, and their order, may be quite different, or they may vanish. With five 5f electrons plutonium's real moment is about 1 μB at most, and with six it is zero, so a larger spin here doesn't mean a larger real moment.", "Plutonium has no stable isotope, so this crystal is radioactive.", "Its band edges weren't searched for again with spin–orbit coupling, so its gap with that may be too wide. Its two gaps alone don't show whether spin–orbit coupling has inverted the bands.", "r²SCAN+rVV10 can give a metal moments that are too large, or that the real one lacks, and can choose the wrong order."], "caution": "Some of these results are doubtful; see the notes after them.", "structure": {"cell": {"a": 8.557, "b": 4.203, "c": 9.859, "beta": 108.19}, "sites": [["Rb", "2e", 0.2629, 0.25, 0.234], ["Ag", "2e", 0.4242, 0.25, 0.9031], ["Pu", "2e", 0.8225, 0.25, 0.3515], ["Se", "2e", 0.3916, 0.25, 0.6283], ["Se", "2e", 0.7532, 0.25, 0.0555], ["S", "2e", 0.9673, 0.25, 0.6393]], "relaxed_in": "r²SCAN+rVV10", "before_relaxation": {"source": "a calculated one from the Open Quantum Materials Database", "space_group": "P2_1/m", "cell": {"a": 8.638, "b": 4.189, "c": 10.188, "beta": 109.47}, "sites": [["Rb", "2e", 0.2497, 0.25, 0.2283], ["Ag", "2e", 0.4276, 0.25, 0.8986], ["Pu", "2e", 0.8229, 0.25, 0.3545], ["Se", "2e", 0.3951, 0.25, 0.6311], ["Se", "2e", 0.7544, 0.25, 0.0629], ["S", "2e", 0.9685, 0.25, 0.6325]]}}, "values": {"formation_energy_eV_per_atom": -1.327, "energy_above_hull_meV_per_atom": 17, "cohesive_energy_eV_per_atom": 4.02, "band_gap_eV": 0.0, "states_at_fermi_level_per_eV_per_atom": 0.24, "unenhanced_sommerfeld_coefficient_mJ_per_K2_per_mol_of_atoms": 0.56, "density_g_per_cm3": 6.19, "volume_Å3_per_atom": 28.07, "magnetic_order": "antiferromagnetic", "kind_of_order_is_decided_in_this_method": false, "net_moment_μB_per_formula_unit": 0.0, "formation_energy_with_spin_orbit_eV_per_atom": -1.337, "band_gap_with_spin_orbit_eV": 0.09, "dimensions_of_bonding": 3, "is_polar": false, "nearest_neighbours_Å": {"Ag–Se": 2.64, "Pu–S": 2.72, "Rb–S": 3.38}, "neighbours": {"Rb": "2 S at 3.38 Å, 6 Se (5 at 3.51 to 3.69 and 1 at 4.16 Å) and 3 Ag (1 at 3.92 and 2 at 3.96 Å)", "Ag": "4 Se (1 at 2.64, 2 at 2.70 and 1 at 2.75 Å) and 2 Ag at 2.86 Å [AgSe₄ tetrahedron, angles 102 to 117°]", "Pu": "3 S (1 at 2.72 and 2 at 2.75 Å) and 3 Se (1 at 2.79 and 2 at 2.84 Å) [PuS₃Se₃ octahedron, angles 82 to 100°]", "Se1": "1 Ag at 2.64 Å, 2 Pu at 2.84 Å and 3 Rb (2 at 3.54 and 1 at 3.69 Å)", "Se2": "3 Ag (2 at 2.70 and 1 at 2.75 Å), 1 Pu at 2.79 Å and 3 Rb (2 at 3.51 and 1 at 4.16 Å)", "S": "3 Pu (1 at 2.72 and 2 at 2.75 Å) and 2 Rb at 3.38 Å"}, "shortest_distances_of_other_pairs_Å": {"Ag–Pu": 3.44}, "lowest_mixture_of_other_formulas": [{"formula": "RbAgPuSe3", "space_group": "Cmcm", "share_of_atoms": 0.667, "formation_energy_eV_per_atom": -1.309, "structure_is_by_analogy": true}, {"formula": "RbAgPuS3", "space_group": "Cmcm", "share_of_atoms": 0.333, "formation_energy_eV_per_atom": -1.415, "structure_is_by_analogy": true}], "energy_above_that_mixture_meV_per_atom": 17}, "notes_on_the_results": {"notes": ["DFT reaches this structure both by itself and after a learned potential has taken the relaxation's first steps. No distortion of lower symmetry was looked for, except any that an order of spins or orbitals brings, so the crystal may be unstable against one.", "The states at the Fermi level are averaged over about 0.1 eV. Its bands overlap so little that this average may be what gives it most of them, so they and the Sommerfeld coefficient are only rough.", "Through its 4 Se, Ag shares edges with 2 Ag and 2 Pu, and corners with 2 Ag (Ag–Se–Ag 102°) and 1 Pu. Through its 3 Se and 3 S, Pu shares edges with 2 Ag and 4 Pu, and a corner with 1 Ag. That count leaves out Rb.", "The formation energy is relative to bcc Rb, fcc Ag, distorted δ-Pu (not its usual form, antiferromagnetic in r²SCAN+rVV10, unlike the real metal), trigonal Se and orthorhombic S₈.", "The magnetic order is undecided, since the lowest states are too close to rank with confidence.", "Any gap is under 0.05 eV, as the valence and conduction bands touch or nearly do. They are at most 0.03 eV apart. r²SCAN puts the filled 5f levels of plutonium too high and the empty ones too low, which can close a gap."]}, "run_times": {"relaxation_and_ground_state": ["The learned potential PET-OMat, first guess at the structure, which DFT may not use (12 atoms): 11 s on 4 vCPUs (AMD EPYC).", "r²SCAN+rVV10 single point, 2 runs (12 atoms, 32 k-points, spin-polarised): 1.9 to 3.1 min each on 4 vCPUs (Intel Xeon).", "r²SCAN+rVV10 single point, 16 runs (spin-polarised): from 37 s (12 atoms, 144 k-points, light settings) to 7.8 min (24 atoms, 140 k-points) on 16 vCPUs, summing to 32 min.", "r²SCAN+rVV10 relaxation, 2 runs (12 atoms, spin-polarised): 3.1 min (120 k-points, 8 steps) and 4.9 min (48 k-points, 6 steps) on 16 vCPUs.", "r²SCAN+rVV10 single point with band energies, 2 runs (24 atoms, 140 k-points, spin-polarised): 4.4 min (bands at 18 k-points) and 5.7 min (bands at 120 k-points) on 16 vCPUs (AMD EPYC).", "r²SCAN+rVV10 single point with density of states (24 atoms, 30 k-points, 240-point k-mesh for the density of states, spin-polarised): 2.3 min on 16 vCPUs (AMD EPYC).", "r²SCAN+rVV10+SOC single point with density of states (24 atoms, 30 k-points, 240-point k-mesh for the density of states): 46 min on 16 vCPUs (Intel Xeon).", "r²SCAN+rVV10+SOC single point with band energies (24 atoms, 30 k-points, bands at 14 k-points): 29 min on 16 vCPUs (Intel Xeon).", "Together these used 34 vCPU-hours."]}}